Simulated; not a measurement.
{"formula": "La4Ag2S", "space_group": "C2/m", "property": "Bader charges", "method": {"name": "r²SCAN, with Bader's analysis of the density", "program": "our DFT code", "known_error": "In our tests on over 100 crystals, our DFT code's and VASP's mean charges of an element differed by 0.01 e in the median, and by about 0.3 e at most, in perchlorates, where our DFT code's match a calculation with all the electrons."}, "notes": ["A Bader charge is not an oxidation state: in a salt it's usually smaller, and in an alloy it also counts how the atoms share the space.", "Our own script averages the atoms' charges, and gives any maximum of the density on a bond between two like atoms of a non-metal or metalloid to those atoms."], "caution": "Some of these results are doubtful; see the notes after them.", "structure": {"cell": {"a": 13.794, "b": 4.179, "c": 8.94, "beta": 124.86}, "sites": [["La", "4i", 0.0948, 0, 0.3871], ["La", "4i", 0.3351, 0, 0.9251], ["Ag", "4i", 0.3827, 0, 0.3244], ["S", "2a", 0, 0, 0]], "relaxed_in": "r²SCAN", "starting_structure": "a calculated one from the Alexandria database"}, "values": {"mean_charges_e": null}, "ground_state": {"method": "r²SCAN", "program": "our DFT code", "energy_above_hull_meV_per_atom": 45, "magnetic_order": "ferromagnetic", "kind_of_order_is_decided_in_this_method": false}, "notes_on_the_results": {"notes": ["A run for this analysis departs from the ground state's: a moment differs by 0.35 μB. So one of the two isn't converged, or they are in different states. For that reason its figures, which follow, don't count as the crystal's values.", "Bader charges, in e, as each element's mean: La +1.12, Ag −1.44 and S −1.60.", "The atoms' regions have mean volumes, in Å³, of: La 29.1, Ag 34.1 and S 26.7.", "The remaining notes are on the crystal's structure and ground state.", "The magnetic order is undecided, since a rougher run with opposed spins, which are slight within the atomic spheres, ended near or below parallel spins and wasn't followed up. DFT often gives a metal weak moments that the real one lacks, so this one's may not be real."]}, "run_times": {"this_property": ["Our DFT code, r²SCAN single point with Bader charges, 2 runs (7 atoms, 450 k-points, spin-polarised): 59 to 68 s each on 16 vCPUs (AMD EPYC)."]}}